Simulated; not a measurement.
{"formula": "Rb8Ga5H15", "space_group": "Fd-3", "property": "lattice thermal conductivity", "of": {"temperature_K": 300}, "method": {"name": "the phonons' Boltzmann equation with three-phonon, four-phonon and isotope scattering, and wave-like tunnelling between branches, on forces from r²SCAN", "program": "The DFT code, phono3py 4.13 and FourPhonon 1.3, with our own scripts for the force constants", "known_error": "In our tests near 300 K, some in PBEsol, crystals that were too anharmonic for this method or had imaginary modes came out at 0.3 to 4 times the measured value."}, "notes": ["An element's sites are numbered in the order in which the structure lists them.", "Wavevectors q are in the reciprocal axes of the conventional cell.", "The remaining notes are on the crystal's structure and ground state.", "The gap in r²SCAN is typically 20 to 30% too narrow, by our tests."], "caution": "Some of these results are doubtful; see the notes after them.", "structure": {"origin_choice": 2, "cell": {"a": 16.66}, "sites": [["Rb", "16c", 0, 0, 0], ["Rb", "48f", 0.4514, 0.125, 0.125], ["Ga", "8a", 0.125, 0.125, 0.125], ["Ga", "32e", 0.2101, 0.2101, 0.2101], ["H", "8b", 0.625, 0.625, 0.625], ["H", "16d", 0.5, 0.5, 0.5], ["H", "96g", 0.0286, 0.0688, 0.3031]], "relaxed_in": "r²SCAN", "starting_structure": "a measured one, of the deuterated compound, from the Crystallography Open Database"}, "values": {"conductivity_W_per_m_K": null}, "ground_state": {"method": "r²SCAN", "program": "dft", "energy_above_hull_meV_per_atom": 9, "magnetic_order": "none"}, "notes_on_the_results": {"notes": ["The conductivity isn't settled, since at 300 K the calculated widths of its phonons are on average 78.9% of their frequencies, counting none as over 100%, and we trust this perturbation theory only up to 8%. Without four-phonon scattering, whose calculated rates are unsure once they are so high, the mean width would be 20.0%. The fitted force constants give no imaginary phonon.", "The solution itself came to 0.62 W/(m K), as a mean over directions. That and the figures below may be far off, and count as no values. In our tests, crystals that were too anharmonic mostly came out at 0.4 to 0.9 times their measured conductivities, but CuI at 4 times. The force constants were fitted to the forces in 26 randomly displaced supercells, with Born charges found by perturbation theory with r²SCAN.", "The heat capacity is 1.36 MJ/(m³ K). In displacements as large as classical thermal motion's, the cubic forces are 24% of the harmonic ones. The strongest bonds set that figure, which says little of a loosely held atom. Over all the modes, most of which carry little heat, the phonons' widths are on average 78.9% of their frequencies, and would be 20.0% without four-phonon scattering. Four-phonon collisions make 65% of the scattering of those that carry the heat.", "Half of the heat is carried by phonons below 38 cm⁻¹, and nine tenths below 662, in a spectrum that reaches 1672 and whose widest gap runs from 820 to 1595. Half is carried by free paths of over 0.21 nm, in modes that hold 1.1% of the heat capacity. Half is carried by phonons that are faster than 1.6 km/s, and half by those that live longer than 0.15 ps. These medians follow whichever modes still carry the heat, so more scattering can raise them.", "By frequency, in steps of 100 cm⁻¹ from zero, the shares of the heat are 65, 0, 0, 0, 4, 11 and 16%, with 4% above 700. By branch, counted from the lowest at each wavevector, the first 6 carry 19, 19, 10, 0, 0 and 0%, and the other 162 together 51%.", "These are the 8 modes with the largest shares of the heat on this mesh of 125 wavevectors, each with its number of equivalent wavevectors, its frequency, speed and lifetime, and their joint share: branch 1 at q = (1/5, 1/5, 1/5), ×8, 12 cm⁻¹, 1.6 km/s, 0.66 ps, 7.3%; branch 2 at q = (1/5, 1/5, 1/5), ×8, 12 cm⁻¹, 1.6 km/s, 0.66 ps, 7.3%; branch 3 at q = (2/5, 0, 0), ×6, 22 cm⁻¹, 2.5 km/s, 0.35 ps, 6.8%; branch 2 at q = (2/5, 0, 0), ×6, 14 cm⁻¹, 1.7 km/s, 0.67 ps, 6.1%; branch 1 at q = (2/5, 2/5, 0), ×12, 17 cm⁻¹, 1.3 km/s, 0.50 ps, 4.4%; branch 2 at q = (3/5, 1/5, 1/5), ×24, 22 cm⁻¹, 1.3 km/s, 0.22 ps, 3.7%; branch 3 at q = (1/5, 1/5, 1/5), ×8, 20 cm⁻¹, 2.6 km/s, 0.09 ps, 2.8%; branch 1 at q = (2/5, 0, 0), ×6, 14 cm⁻¹, 1.6 km/s, 0.30 ps, 2.3%. The modes nearest Γ also stand for the longer waves that the mesh misses, so their shares, and those of the lowest frequencies, depend on the mesh. The four-phonon rates are sampled at random, so the lifetime and share of a mode that is scattered mostly that way can be far off.", "It would be 7% higher without four-phonon scattering, the same with one isotope of each element, and the same by relaxation times. Tunnelling between modes gives 98% of it, or 0.61 W/(m K), which is left out of the shares of the heat above. In grains of 100 nm, whose walls scatter every phonon, it is 0.62 W/(m K), or 100% as much. That includes 0.61 W/(m K) of tunnelling, which was calculated again with the walls' scattering added to the modes' widths. Of the heat in those grains, tunnelling aside, half is carried below 39 cm⁻¹ and nine tenths below 662, and the lowest three branches carry 48%. Tunnelling isn't calculated again for the mean values without four-phonon scattering and with one isotope of each element, but is held at 0.61 W/(m K).", "By the fitted force constants, the lowest optical mode at Γ is 29 cm⁻¹, with 64% of its kinetic energy on Rb (38% on Rb1 and 26% on Rb2) and 28% on Ga (25% on Ga2); and the lowest mode of the waves that double the cell, at L, is 26 cm⁻¹, moving the atoms mostly across the wavevector, with 91% of its kinetic energy on Rb (88% on Rb2). Under 40 cm⁻¹ the fit can be off by tens of cm⁻¹, and can hide a weak instability. A mode can be low because its atoms are heavy, so these shares needn't show which atom is held most loosely.", "At 300 K its phonons are strongly damped. Heat then also shifts their frequencies, which is left out, and can change the value by a third or more. The widths and the four-phonon share may be too high, and the conductivity too low, since the crystal has stiff bonds, with phonons up to 1672 cm⁻¹, and where such bonds swing, as in a molecular ion, this method can overstate four-phonon scattering. Hydrogen's zero-point motion is large, and its effect on the force constants is left out. In our test, r²SCAN gave LiH 1.5 times its measured conductivity, and NaH 3 times a pressed pellet's.", "In its harmonic spectrum, by frozen waves, a mode at Γ or on the zone's boundary is too soft, beside the calculation's noise, to be sure of its frequency or that it's real."]}, "run_times": {"this_property": ["Drawing of randomly displaced supercells: 4 s on 4 vCPUs (AMD EPYC).", "r²SCAN single point, 30 runs: from 16 s (168 atoms, 2 k-points) to 3.4 min (280 atoms, 2×2×2 k-mesh) on 16 vCPUs (AMD EPYC), summing to 22 min.", "r²SCAN DFPT permittivity and Born charges with their ground state (56 atoms, 2×2×2 k-mesh, further k-points of its own for the field's response): 22 s on 16 vCPUs (AMD EPYC).", "phono3py and FourPhonon, phonon Boltzmann transport with three-phonon scattering and randomly sampled four-phonon processes, after a fit of force constants to given forces (56 atoms, 125 three-phonon q-points): 5.2 min on 16 vCPUs (AMD EPYC).", "Together these used 7.4 vCPU-hours."]}}